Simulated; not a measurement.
{"formula": "Al2Se2S", "space_group": "Imm2", "property": "band gap", "method": {"name": "HSE06, without phonons or spin–orbit coupling, but for the values that name the coupling", "program": "dft", "known_error": "In our tests on 150 semiconductors to which it gave 1 to 4 eV, HSE06 missed the measured gap by 0.3 eV on average, and was up to about 1 eV too narrow in ionic ones."}, "notes": ["Coordinates of k are in the reciprocal axes of the conventional cell."], "structure": {"cell": {"a": 3.814, "b": 11.353, "c": 5.498}, "sites": [["Al", "4d", 0, 0.1558, 0], ["Se", "4d", 0, 0.3386, 0.2267], ["S", "2a", 0, 0, 0.2333]], "relaxed_in": "r²SCAN+rVV10", "starting_structure": "a calculated one, made by putting other elements into a structure from the Materials Project or the Crystallography Open Database and relaxing it with the learned potential PET-OMat"}, "values": {"band_gap_eV": 3.17, "gap_type": "direct", "valence_top_at": "zone-boundary point k = (0, 1, 0)", "conduction_bottom_at": "zone-boundary point k = (0, 1, 0)", "least_direct_gap_eV": 3.17, "band_gap_with_spin_orbit_eV": 3.17}, "ground_state": {"method": "r²SCAN+rVV10", "program": "dft", "energy_above_hull_meV_per_atom": 19, "band_gap_eV": 2.61, "magnetic_order": "none"}, "notes_on_the_results": {"notes": ["Spin–orbit coupling doesn't change the gap in r²SCAN on this structure, and so is taken not to change HSE06's."]}, "run_times": {"this_property": ["HSE06 single point (5 atoms, 72 k-points): 12 s on 16 vCPUs (AMD EPYC).", "r²SCAN single point, 2 runs (5 atoms): 7 s (72 k-points) and 10 s (320 k-points) on 4 vCPUs (AMD EPYC).", "r²SCAN single point with band energies, 2 runs (5 atoms, 72 k-points): 6 s (bands at 4 k-points) and 11 s (bands at 96 k-points) on 4 vCPUs (AMD EPYC).", "r²SCAN+SOC single point with band energies (5 atoms, 72 k-points, with a search for the band edges over many further k-points): 12 s on 16 vCPUs (AMD EPYC).", "Together these used 8.7 vCPU-minutes.", "Of these, the runs added for a study of the band edges with spin–orbit coupling (methods run: r²SCAN, r²SCAN+SOC) used 5.5 vCPU-minutes.", "A calculation may also rest on runs that weren't added for it."]}}